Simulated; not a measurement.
{"series": "Crystals in I4/mcm with 2+4 Pt and 2 X in the primitive cell: Hall coefficients", "what_changes": "the element X, and at times its site or the structure's type", "about": "These values are gathered from the members' own records, and the series may have further members that aren't given here. A pair of members is compared in the methods that have both. The methods disagree on it if two put it in opposite orders, each by more than any stated margin, and it's otherwise too close to tell if one is within that margin. Signs are counted likewise. A percentage is null where the mean size is within the margin. Agreement between methods doesn't show that they're right.", "quantities": [{"quantity": "the mean weak-field Hall coefficient at 295 K, for equal mean free paths, in 1e-10 m³/C", "methods_and_checks": ["Plane-wave PAW DFT, on perfect crystals at zero pressure, some of which may really be disordered, or stable only at another pressure or temperature. The main method is r²SCAN. Every method takes the main one's 0 K lattice. The transport is semiclassical, and the scattering isn't calculated: all states are assumed to have equal paths. The mean is a third of the Hall tensor's trace, and is negative for electrons. Our Hall coefficients missed their lab check, which was fixed beforehand for equal paths. In 15 nonmagnetic compounds at room temperature, two of them silicides and none an aluminide, the main method's differed from the measured ones by a median 59%, with one sign wrong, and 5 of 14 elements' signs were wrong too. For equal times the compounds' differed by 57%, with no sign wrong. With the phonons' own scattering they differed by 39%, with no sign wrong, in the 14 that gave a value. Most of the measurements are of films or were read off figures, and three doubtful ones were left out. Other studies of three of our worst misses, which we looked for only afterwards, differ from those used by up to tenfold and lie nearer to ours, so these figures may overstate our errors up to twofold."], "members": [{"member": "Pt3Al (I4/mcm)", "note": "In HSE06 the program warned of a possible lower state, with a gap or unpaired spins, though true metals can get that warning too. None was searched for. Its lattice has imaginary harmonic phonons at 295 K in r²SCAN, of up to 4.5i meV. Whether the real crystal keeps this structure wasn't calculated. In r²SCAN the program warned that its phonons hadn't converged with their meshes. For a field along at least one axis, the Hall coefficient's sign depends on the scattering. In r²SCAN its bands' parts of the mean Hall coefficient for equal paths nearly cancel, so unequal scattering could change even its sign.", "r²SCAN": 0.002, "PBEsol": -0.282, "LAK": -0.062, "HSE06": -0.023, "r²SCAN with spin–orbit coupling": -0.345}, {"member": "Pt3Ga (I4/mcm)", "note": "In HSE06 the program warned of a possible lower state, with a gap or unpaired spins, though true metals can get that warning too. None was searched for. Its lattice has imaginary harmonic phonons at 295 K in r²SCAN, of up to 3.4i meV. Whether the real crystal keeps this structure wasn't calculated. The mean Hall coefficient's sign depends on the scattering: r²SCAN's for equal paths is the opposite of that for equal times, and so may be wrong.", "r²SCAN": -0.714, "PBEsol": -0.741, "LAK": -0.479, "HSE06": -0.654, "r²SCAN with spin–orbit coupling": -0.494}, {"member": "Pt3Ge (I4/mcm)", "note": "Its lattice has imaginary harmonic phonons at 295 K in r²SCAN, of up to 6i meV. Whether the real crystal keeps this structure wasn't calculated. In r²SCAN its bands' parts of the mean Hall coefficient for equal paths nearly cancel, so unequal scattering could change even its sign.", "r²SCAN": -4.14, "PBEsol": -1.53, "LAK": -1.75, "HSE06": -8.87, "r²SCAN with spin–orbit coupling": 35.7}], "agreement": {"margin": 0.05, "all methods": {"on_each_member's_sign": {"agree": 1, "disagree": 1, "too_close_to_tell": 1}, "on_each_pair's_order": {"agree": 1, "disagree": 2}}, "PBEsol against r²SCAN": {"on_each_member's_sign": {"agree": 2, "disagree": 0, "too_close_to_tell": 1}, "on_each_pair's_order": {"agree": 3, "disagree": 0}, "mean_difference": 0.766, "mean_absolute_difference_as_percent_of_the_mean_size": 60.2, "mean_absolute_difference_in_changes_between_members_as_percent_of_their_mean_size": 69.9}, "LAK against r²SCAN": {"on_each_member's_sign": {"agree": 2, "disagree": 0, "too_close_to_tell": 1}, "on_each_pair's_order": {"agree": 3, "disagree": 0}, "mean_difference": 0.854, "mean_absolute_difference_as_percent_of_the_mean_size": 55.4, "mean_absolute_difference_in_changes_between_members_as_percent_of_their_mean_size": 59.2}, "HSE06 against r²SCAN": {"on_each_member's_sign": {"agree": 2, "disagree": 0, "too_close_to_tell": 1}, "on_each_pair's_order": {"agree": 3, "disagree": 0}, "mean_difference": -1.56, "mean_absolute_difference_as_percent_of_the_mean_size": 99.2, "mean_absolute_difference_in_changes_between_members_as_percent_of_their_mean_size": 115.6}, "r²SCAN with spin–orbit coupling against r²SCAN": {"on_each_member's_sign": {"agree": 1, "disagree": 1, "too_close_to_tell": 1}, "on_each_pair's_order": {"agree": 1, "disagree": 2}, "mean_difference": 13.2, "mean_absolute_difference_as_percent_of_the_mean_size": 832.1, "mean_absolute_difference_in_changes_between_members_as_percent_of_their_mean_size": 970.2}}}, {"quantity": "the mean weak-field Hall coefficient at 295 K, for equal relaxation times, in 1e-10 m³/C", "methods_and_checks": ["Plane-wave PAW DFT, on perfect crystals at zero pressure, some of which may really be disordered, or stable only at another pressure or temperature. The main method is r²SCAN. Every method takes the main one's 0 K lattice. The transport is semiclassical, and the scattering isn't calculated: all states are assumed to have equal times. The mean is a third of the Hall tensor's trace, and is negative for electrons. Our Hall coefficients missed their lab check, which was fixed beforehand for equal paths. In 15 nonmagnetic compounds at room temperature, two of them silicides and none an aluminide, the main method's differed from the measured ones by a median 59%, with one sign wrong, and 5 of 14 elements' signs were wrong too. For equal times the compounds' differed by 57%, with no sign wrong. With the phonons' own scattering they differed by 39%, with no sign wrong, in the 14 that gave a value. Most of the measurements are of films or were read off figures, and three doubtful ones were left out. Other studies of three of our worst misses, which we looked for only afterwards, differ from those used by up to tenfold and lie nearer to ours, so these figures may overstate our errors up to twofold."], "members": [{"member": "Pt3Al (I4/mcm)", "note": "In HSE06 the program warned of a possible lower state, with a gap or unpaired spins, though true metals can get that warning too. None was searched for. Its lattice has imaginary harmonic phonons at 295 K in r²SCAN, of up to 4.5i meV. Whether the real crystal keeps this structure wasn't calculated. In r²SCAN the program warned that its phonons hadn't converged with their meshes. For a field along at least one axis, the Hall coefficient's sign depends on the scattering. In r²SCAN its bands' parts of the mean Hall coefficient for equal paths nearly cancel, so unequal scattering could change even its sign.", "r²SCAN": 1.25, "PBEsol": 0.932, "LAK": 1.21, "HSE06": 1.15, "r²SCAN with spin–orbit coupling": 0.897}, {"member": "Pt3Ga (I4/mcm)", "note": "In HSE06 the program warned of a possible lower state, with a gap or unpaired spins, though true metals can get that warning too. None was searched for. Its lattice has imaginary harmonic phonons at 295 K in r²SCAN, of up to 3.4i meV. Whether the real crystal keeps this structure wasn't calculated. The mean Hall coefficient's sign depends on the scattering: r²SCAN's for equal paths is the opposite of that for equal times, and so may be wrong.", "r²SCAN": 0.42, "PBEsol": 0.263, "LAK": 0.729, "HSE06": 0.513, "r²SCAN with spin–orbit coupling": 0.651}, {"member": "Pt3Ge (I4/mcm)", "note": "Its lattice has imaginary harmonic phonons at 295 K in r²SCAN, of up to 6i meV. Whether the real crystal keeps this structure wasn't calculated. In r²SCAN its bands' parts of the mean Hall coefficient for equal paths nearly cancel, so unequal scattering could change even its sign.", "r²SCAN": -7.59, "PBEsol": -5.32, "LAK": -11.0, "HSE06": -9.34, "r²SCAN with spin–orbit coupling": -6.42}], "agreement": {"margin": 0.05, "all methods": {"on_each_member's_sign": {"agree": 3, "disagree": 0}, "on_each_pair's_order": {"agree": 3, "disagree": 0}}, "PBEsol against r²SCAN": {"on_each_member's_sign": {"agree": 3, "disagree": 0}, "on_each_pair's_order": {"agree": 3, "disagree": 0}, "mean_difference": 0.598, "mean_absolute_difference_as_percent_of_the_mean_size": 29.6, "mean_absolute_difference_in_changes_between_members_as_percent_of_their_mean_size": 29.3}, "LAK against r²SCAN": {"on_each_member's_sign": {"agree": 3, "disagree": 0}, "on_each_pair's_order": {"agree": 3, "disagree": 0}, "mean_difference": -1.05, "mean_absolute_difference_as_percent_of_the_mean_size": 40.6, "mean_absolute_difference_in_changes_between_members_as_percent_of_their_mean_size": 42.1}, "HSE06 against r²SCAN": {"on_each_member's_sign": {"agree": 3, "disagree": 0}, "on_each_pair's_order": {"agree": 3, "disagree": 0}, "mean_difference": -0.586, "mean_absolute_difference_as_percent_of_the_mean_size": 21.0, "mean_absolute_difference_in_changes_between_members_as_percent_of_their_mean_size": 20.8}, "r²SCAN with spin–orbit coupling against r²SCAN": {"on_each_member's_sign": {"agree": 3, "disagree": 0}, "on_each_pair's_order": {"agree": 3, "disagree": 0}, "mean_difference": 0.349, "mean_absolute_difference_as_percent_of_the_mean_size": 18.9, "mean_absolute_difference_in_changes_between_members_as_percent_of_their_mean_size": 17.2}}}, {"quantity": "the transverse magnetoresistance at 295 K, in 10 T and for a path of 10 nm, in %", "methods_and_checks": ["Plane-wave PAW DFT, on perfect crystals at zero pressure, some of which may really be disordered, or stable only at another pressure or temperature. The main method is r²SCAN. Every method takes the main one's 0 K lattice. The transport is semiclassical, and the scattering isn't calculated: all states are assumed to have equal paths. It's a mean over three axes at right angles, and has no lab check."], "members": [{"member": "Pt3Al (I4/mcm)", "note": "In HSE06 the program warned of a possible lower state, with a gap or unpaired spins, though true metals can get that warning too. None was searched for. Its lattice has imaginary harmonic phonons at 295 K in r²SCAN, of up to 4.5i meV. Whether the real crystal keeps this structure wasn't calculated. In r²SCAN the program warned that its phonons hadn't converged with their meshes.", "r²SCAN": 1.6, "PBEsol": 1.4, "LAK": 1.6, "HSE06": 1.7, "r²SCAN with spin–orbit coupling": 0.8}, {"member": "Pt3Ga (I4/mcm)", "note": "In HSE06 the program warned of a possible lower state, with a gap or unpaired spins, though true metals can get that warning too. None was searched for. Its lattice has imaginary harmonic phonons at 295 K in r²SCAN, of up to 3.4i meV. Whether the real crystal keeps this structure wasn't calculated.", "r²SCAN": 1.4, "PBEsol": 1.3, "LAK": 1.5, "HSE06": 1.4, "r²SCAN with spin–orbit coupling": 0.74}, {"member": "Pt3Ge (I4/mcm)", "note": "Its lattice has imaginary harmonic phonons at 295 K in r²SCAN, of up to 6i meV. Whether the real crystal keeps this structure wasn't calculated.", "r²SCAN": 3.9, "PBEsol": 3.9, "LAK": 4.3, "HSE06": 4.6, "r²SCAN with spin–orbit coupling": 4.2}], "agreement": {"margin": 0.01, "all methods": {"on_each_member's_sign": {"agree": 3, "disagree": 0}, "on_each_pair's_order": {"agree": 3, "disagree": 0}}, "PBEsol against r²SCAN": {"on_each_member's_sign": {"agree": 3, "disagree": 0}, "on_each_pair's_order": {"agree": 3, "disagree": 0}, "mean_difference": -0.1, "mean_absolute_difference_as_percent_of_the_mean_size": 4.3, "mean_absolute_difference_in_changes_between_members_as_percent_of_their_mean_size": 8.0}, "LAK against r²SCAN": {"on_each_member's_sign": {"agree": 3, "disagree": 0}, "on_each_pair's_order": {"agree": 3, "disagree": 0}, "mean_difference": 0.167, "mean_absolute_difference_as_percent_of_the_mean_size": 7.2, "mean_absolute_difference_in_changes_between_members_as_percent_of_their_mean_size": 16.0}, "HSE06 against r²SCAN": {"on_each_member's_sign": {"agree": 3, "disagree": 0}, "on_each_pair's_order": {"agree": 3, "disagree": 0}, "mean_difference": 0.267, "mean_absolute_difference_as_percent_of_the_mean_size": 11.6, "mean_absolute_difference_in_changes_between_members_as_percent_of_their_mean_size": 28.0}, "r²SCAN with spin–orbit coupling against r²SCAN": {"on_each_member's_sign": {"agree": 3, "disagree": 0}, "on_each_pair's_order": {"agree": 3, "disagree": 0}, "mean_difference": -0.387, "mean_absolute_difference_as_percent_of_the_mean_size": 25.5, "mean_absolute_difference_in_changes_between_members_as_percent_of_their_mean_size": 44.0}}}]}